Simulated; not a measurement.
{"formula": "Co2MnTe6", "space_group": "C2/m", "property": "one free layer's structure and bands, and the energy to peel it off the crystal", "method": {"name": "r²SCAN+rVV10", "program": "dft", "known_error": "Layers with moments or a Hubbard U are all but untested against measurement, and in our tests of r²SCAN+rVV10 on others its exfoliation energies lay within the wide scatter of measurements for three crystals and 35% under the one measurement for a fourth, and of gapless layers only graphene has been compared, whose work function it put 0.3 eV too low."}, "notes": ["Energies are for each Å² that the layer has in the crystal.", "The layer's values leave out spin–orbit coupling.", "The free layer keeps the order of spins that it has within the crystal, and no other was tried.", "r²SCAN can give a metal moments that the real one lacks, so the layer's may be false, and so may the bands that it has with them.", "The shortest contact between the crystal's layers is Te–Te.", "The layer was relaxed with about 14 Å of vacuum between its images, keeping its symmetry, and wasn't tested for distortions or unstable vibrations. Its cell is converged to about 0.3% by its stress, with any steps made between relaxations in fixed cells.", "The space group and the ground state are the bulk crystal's, as are the sizes of the errors in the later notes, though their warnings about the method hold for the layer too.", "The remaining notes are on the crystal's structure and ground state.", "r²SCAN+rVV10 can give a metal moments that are too large, or that the real one lacks, and can choose the wrong order."], "caution": "Some of these results are doubtful; see the notes after them.", "values": {"exfoliation_energy_meV_per_Å2": 26.7, "exfoliation_energy_meV_per_atom": 107, "exfoliation_energy_from_a_better_stacking_meV_per_Å2": 28.8, "layer_band_gap_eV": 0.0, "layer_states_at_fermi_level_per_eV_per_atom": 0.3, "layer_work_function_eV": 5.1, "layer_magnetic_order": "ferromagnetic", "layer_net_moment_μB_per_formula_unit": 2.82, "layer_thickness_between_outermost_nuclei_Å": 3.2, "layer_strain_when_freed_percent": {"least": -2.9, "greatest": -2.7}, "layer_spacing_in_the_crystal_Å": 6.12, "shortest_contact_between_layers_Å": 3.8}, "structure": {"free_layer": {"layer_group_in_its_standard_setting": "c2/m11", "cell": {"a": 3.631, "b": 9.569, "gamma": 100.94}, "columns": ["element", "x", "y", "height_Å", "moment_within_its_sphere_μB"], "atoms": [["Co", 0.6631, 0.3261, -0.023, -0.03], ["Co", 0.337, 0.6739, 0.023, -0.03], ["Mn", 0.0, 0.0, 0.0, 3.29], ["Te", 0.4418, 0.8835, -1.602, -0.09], ["Te", 0.115, 0.23, -1.55, -0.06], ["Te", 0.7771, 0.5543, -1.389, 0.01], ["Te", 0.2229, 0.4457, 1.389, 0.01], ["Te", 0.885, 0.77, 1.55, -0.06], ["Te", 0.5582, 0.1165, 1.602, -0.09]], "relaxed_in": "r²SCAN+rVV10"}, "bulk_crystal": {"cell": {"a": 12.409, "b": 3.74, "c": 10.569, "beta": 115.77}, "sites": [["Co", "4i", 0.3373, 0, 0.6696], ["Mn", "2a", 0, 0, 0], ["Te", "4i", 0.0088, 0, 0.2577], ["Te", "4i", 0.3175, 0, 0.4205], ["Te", "4i", 0.3309, 0, 0.9069]], "relaxed_in": "r²SCAN+rVV10", "starting_structure": "a calculated one from the Alexandria database"}}, "ground_state": {"method": "r²SCAN+rVV10", "program": "dft", "energy_above_hull_meV_per_atom": 44, "magnetic_order": "ferromagnetic", "kind_of_order_is_decided_in_this_method": false}, "notes_on_the_results": {"notes": ["By an estimate from runs of rigid layers, the crystal would gain 2.0 meV/Å² by sliding its layers to another stacking.", "The remaining notes are on the crystal's structure and ground state.", "Started from a learned potential's guess instead, DFT relaxes the crystal into another form, with space group C2/m and 23.81 Å³ per atom, which is 14 meV per atom lower, and which the energy above the hull doesn't count.", "The magnetic order is undecided, since the lowest states are too close to rank with confidence."]}, "run_times": {"this_property": ["r²SCAN+rVV10 single point, 11 runs (9 atoms, spin-polarised): from 24 s (90 k-points, cell with vacuum) to 91 s (990 k-points) on 16 vCPUs (AMD EPYC), summing to 13 min.", "r²SCAN+rVV10 relaxation in a fixed cell, 7 runs (9 atoms, 90 k-points, spin-polarised, cell with vacuum): from 29 s (3 steps) to 47 s (4 steps) on 16 vCPUs (AMD EPYC), summing to 4.5 min.", "r²SCAN+rVV10 single point with band energies (9 atoms, 90 k-points, bands at 123 k-points, spin-polarised, cell with vacuum): 52 s on 16 vCPUs (AMD EPYC).", "Together these used 5.0 vCPU-hours."]}}